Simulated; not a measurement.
{"molecule": "Mo(CO)3(CNMe)", "what": "The cross section and rate for the ionisation of tricarbonyl(methyl isocyanide)molybdenum by electrons, with its polarisability, in the gas", "formula": "C5H3MoNO3", "ligands": {"CO": "carbonyl", "CNMe": "methyl isocyanide"}, "about": "Each species is calculated as one molecule in vacuum, in its lowest form found. Molecules are chosen to fill series, and some have never been made.", "series": ["The ions of M(CO)3(CNMe), in the gas", "The ions of Mo(CO)3L (L neutral), in the gas", "The ions of Mo(CO)ₙ(CNMe), in the gas"], "method": {"structure": "The lowest form found of the neutral, a singlet, from starts that the learned potential OrbMol-v2 proposed. It was relaxed in ωB97X-D3(BJ), in PySCF.", "cross_section": "The binary-encounter-Bethe (BEB) model of Kim and Rudd (Phys. Rev. A 50, 3954), a formula with no fitted constant, on the binding and kinetic energies of Hartree–Fock orbitals from PySCF 2.15.1. Those are in def2-TZVP. The level with the largest share (100%) of the orbital that ωB97X-D3(BJ)'s ion lacks is moved to ωB97M-V's vertical ionisation energy, as is any that lies above that, and the others keep Hartree–Fock's energies, which are often too deep. The rates depend strongly on those levels, so they're rougher than the peak. It's the total over all the ions that a collision gives, but leaves out excitation followed by autoionisation. Orbitals of like energies are listed together. Atoms beyond Ne have that basis uncontracted, and SBKJC core potentials, after Huo and Kim (Chem. Phys. Lett. 319, 576). Ionisation from those cores is left out.", "on_G₀W₀'s_levels": "The same sum, on ωB97X-D3(BJ)'s orbitals in that basis, with their binding energies from PySCF's G₀W₀ (density-fitted, by analytic continuation), and with no level moved. Each estimates a band of the photoelectron spectrum, without spin–orbit coupling, though beyond about 20 eV a real band often breaks up into satellites. Levels that DFT puts deeper than 40 eV only keep DFT's energies, and are marked so. A level's make-up is Löwdin's, in the free atoms' orbitals.", "dipole_and_polarisability": "ωB97M-V without its VV10 term, in PySCF, with all electrons in x2c-TZVPPall and diffuse functions. The polarisability is the electronic part alone, from the dipole in small static fields."}, "checks_against_measurements": ["On 1 measured peak cross section of a transition metal's compound, BEB on Hartree–Fock's levels is off by 0.30 Å² (2.0%), but that is too few to judge. BEB on G₀W₀'s levels is off by 9.7%.", "The rates, and the cross sections away from the peak, aren't checked.", "On 23 measured first photoelectron bands of transition metals' compounds (mostly closed shells), G₀W₀ is off by a mean of 0.25 eV (2.6%) and at most 0.7 eV, which passes the limit of 5% that was set beforehand. Their deeper levels aren't checked.", "On 16 measured polarisabilities (of hydrides, halides, three metallocenes and OsO4), ωB97M-V is off by a mean of 0.31 Å³ (3.6%), which passes the limit of 6% that was set beforehand, as do its trends. It had no case like this one, so this counts as unchecked."], "vertical_ionisation_energy_eV": {"ωB97M-V": 7.21, "PBE0-D3(BJ)": 7.48, "r²SCAN-D4": 7.55, "B2GP-PLYP-D3(BJ)": 7.59}, "Hartree–Fock_orbitals_[binding_eV,kinetic_eV,electrons]": [[7.8, 45.1, 2, "moved to the ionisation energy"], [8.0, 45.8, 4], [14.0, 38.2, 4], [14.8, 49.3, 2], [15.4, 54.4, 2], [15.9, 51.5, 8], [16.5, 49.6, 6], [17.4, 45.7, 2], [18.1, 29.0, 4], [20.4, 67.7, 4], [20.8, 48.2, 2], [21.1, 60.7, 2], [28.7, 43.9, 2], [35.6, 58.5, 2], [39.4, 76.7, 6], [49.2, 49.0, 6], [80.2, 32.5, 2], [308.3, 436.1, 10], [425.4, 601.7, 2], [560.5, 794.4, 6]], "BEB_cross_section_Å²": {"8 eV": 0.184, "10 eV": 1.36, "12 eV": 2.44, "15 eV": 3.86, "20 eV": 7.29, "30 eV": 13.3, "50 eV": 18.5, "70 eV": 20.0, "100 eV": 19.9, "200 eV": 16.4, "500 eV": 9.97, "1000 eV": 6.13}, "its_peak": {"eV": 82, "Å²": 20.1}, "BEB_rate_coefficient_for_Maxwellian_electrons_m³_per_s": {"kT = 2 eV": {"value": 1.4e-15, "with_the_methods'_highest_and_lowest_ionisation_energies": [1.2e-15, 1.4e-15]}, "kT = 3 eV": {"value": 6.9e-15, "with_the_methods'_highest_and_lowest_ionisation_energies": [6.4e-15, 6.9e-15]}, "kT = 5 eV": {"value": 3.2e-14, "with_the_methods'_highest_and_lowest_ionisation_energies": [3.1e-14, 3.2e-14]}, "kT = 10 eV": {"value": 1.4e-13, "with_the_methods'_highest_and_lowest_ionisation_energies": [1.4e-13, 1.4e-13]}}, "on_G₀W₀'s_levels": {"G₀W₀_levels_[binding_eV,kinetic_eV,electrons,make-up]": [[7.3, 48.0, 4, "66% Mo 4d"], [7.4, 48.5, 2, "65% Mo 4d, 21% O 2p"], [12.9, 45.1, 4, "38% C 2p, 20% N 2p"], [13.1, 40.0, 2, "40% C 2p, 38% N 2p"], [13.6, 53.9, 4, "38% O 2p, 22% C 2p"], [14.0, 53.3, 4, "60% O 2p, 29% C 2p"], [14.3, 50.4, 4, "57% O 2p, 34% C 2p"], [14.7, 50.2, 4, "60% O 2p, 33% C 2p"], [14.9, 47.7, 2, "30% C 2p, 23% O 2p"], [16.9, 30.0, 4, "50% C 2p, 23% N 2p"], [17.4, 67.9, 4, "48% O 2p, 22% C 2s"], [17.9, 63.0, 2, "41% O 2p, 24% C 2s"], [19.0, 43.7, 2, "32% C 2p, 21% N 2p"], [25.4, 45.8, 2, "40% C 2s, 37% N 2p"], [30.2, 59.1, 2, "50% N 2s, 25% C 2s"], [33.0, 77.9, 6, "58% O 2s"], [43.9, 49.2, 6, "97% Mo 4p", "DFT's"], [70.8, 32.9, 2, "93% Mo 4s", "DFT's"], [281.9, 435.4, 10, "99% C 1s", "DFT's"], [394.0, 601.1, 2, "99% N 1s", "DFT's"], [523.8, 793.7, 6, "100% O 1s", "DFT's"]], "BEB_cross_section_Å²": {"8 eV": 0.423, "10 eV": 1.71, "12 eV": 2.84, "15 eV": 4.83, "20 eV": 9.52, "30 eV": 16.3, "50 eV": 22.0, "70 eV": 23.5, "100 eV": 23.2, "200 eV": 18.9, "500 eV": 11.4, "1000 eV": 6.95}, "its_peak": {"eV": 78, "Å²": 23.6}, "BEB_rate_coefficient_for_Maxwellian_electrons_m³_per_s": {"kT = 2 eV": 1.7e-15, "kT = 3 eV": 8.8e-15, "kT = 5 eV": 4.1e-14, "kT = 10 eV": 1.8e-13}, "agreement": "Its first level, at 7.20 eV, is within 1% of ωB97M-V's vertical ionisation energy without its spin–orbit shift. Its peak is 17% above that on Hartree–Fock's levels, and its rate at kT = 3 eV is 27% above theirs."}, "in_ωB97M-V": {"dipole_moment_D": 8.29, "mean_polarisability_Å³": 19.8}, "atoms_in_ωB97X-D3(BJ)_Å": "Mo 0.000 0.000 0.000; C -0.128 1.982 0.307; O -0.120 3.117 0.490; C 1.253 -0.081 1.446; O 2.030 -0.136 2.304; C 1.502 0.338 -1.139; O 2.426 0.532 -1.811; C 0.191 -2.107 -0.316; N 0.412 -3.238 -0.471; C 0.764 -4.602 -0.648; H 1.149 -5.009 0.298; H -0.119 -5.178 -0.959; H 1.542 -4.683 -1.421", "run_times": ["ωB97X-D3(BJ) relaxations of a neutral species, with its vibrations, and its single points in four functionals and with spin–orbit coupling, and its ions at that structure, its Hartree–Fock orbitals and its dipole in small fields, in PySCF (13 atoms): 1,794 s on 8 vCPUs (AMD EPYC).", "ωB97X-D3(BJ) single points of a neutral and its cation, with the neutral's Hartree–Fock orbitals and G0W0 levels, in PySCF (13 atoms): 149 s on 8 vCPUs (Intel Xeon)."]}